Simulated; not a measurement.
{"formula": "Pb2YSbO6", "space_group": "C2/m", "property": "dielectric response", "method": {"name": "r²SCAN perturbation theory, at 0 K", "program": "dft", "known_error": "In our tests of r²SCAN on salts of Pb or Bi, without spin–orbit coupling, no electronic permittivity under 10 was compared with a measurement."}, "notes": ["The indices and the reflectance, at normal incidence, hold well below the gap and above the vibrations, and the polarisability is by Clausius and Mossotti's relation. A single permittivity is a mean over directions, and the single index and the reflectance follow from the mean electronic permittivity. The principal indices are listed lowest first, and the birefringence is their spread.", "Tensors have x along a and y in the plane of a and b, and a Born tensor is that of the atom at its site's listed position, with a row for each direction of the field. An element's sites are numbered in the structure's order.", "The listed frequencies are harmonic, at Γ and transverse, with each degenerate set given once, and a negative one is imaginary. Stability away from Γ wasn't calculated.", "The remaining notes are on the crystal's structure and ground state.", "A real form can lie above another if it is made at high pressure or temperature. DFT can also misrank two forms, as r²SCAN puts rutile above anatase, and hcp Co above bcc.", "The gap in r²SCAN is typically 20 to 30% too narrow, by our tests.", "With spin–orbit coupling a gap in r²SCAN is usually too narrow, so it needn't be nearer the real one than the gap without."], "caution": "Some of these results are doubtful; see the notes after them.", "structure": {"cell": {"a": 10.034, "b": 5.853, "c": 5.955, "beta": 124.88}, "sites": [["Pb", "4i", 0.2452, 0, 0.7221], ["Y", "2a", 0, 0, 0], ["Sb", "2d", 0, 0.5, 0.5], ["O", "4i", 0.267, 0, 0.1945], ["O", "8j", 0.0478, 0.2604, 0.3161]], "relaxed_in": "r²SCAN", "starting_structure": "a calculated one from the Materials Project"}, "values": {"static_permittivity": null, "electronic_permittivity": 5.29, "ionic_permittivity": null, "refractive_index": 2.3, "principal_refractive_indices": [2.277, 2.309, 2.31], "birefringence": 0.033, "reflectance_below_the_gap": 0.155, "electronic_polarisability_Å3_per_formula_unit": 20.1, "static_permittivity_tensor": null, "electronic_permittivity_tensor": [[5.32, 0, -0.05], [0, 5.33, 0], [-0.05, 0, 5.2]], "born_charges_e": [{"site": "Pb", "mean": 3.53, "tensor": [[3.39, 0, -0.23], [0, 3.77, 0], [-0.3, 0, 3.44]]}, {"site": "Y", "mean": 4.23, "tensor": [[4.09, 0, 0.17], [0, 3.94, 0], [0.26, 0, 4.66]]}, {"site": "Sb", "mean": 4.89, "tensor": [[5.34, 0, -0.2], [0, 4.88, 0], [0.4, 0, 4.45]]}, {"site": "O1", "mean": -2.65, "tensor": [[-2.85, 0, -0.24], [0, -2.28, 0], [-0.38, 0, -2.83]]}, {"site": "O2", "mean": -2.72, "tensor": [[-2.63, 0.16, 0.24], [0.1, -2.95, -0.13], [0.18, -0.19, -2.58]]}], "infrared_active_frequencies_cm-1": [-40, 71, 91, 198, 203, 214, 218, 260, 295, 298, 308, 322, 586, 605, 612], "permittivity_that_each_adds": null, "other_optical_frequencies_cm-1": [43, 67, 74, 114, 148, 226, 311, 324, 350, 553, 556, 737], "highest_polar_longitudinal_frequency_cm-1": 686}, "ground_state": {"method": "r²SCAN", "program": "dft", "energy_above_hull_meV_per_atom": 21, "magnetic_order": "none"}, "notes_on_the_results": {"notes": ["The static permittivity is too unsure to count as a result. A vibration at Γ is imaginary, at 40i cm⁻¹, so in r²SCAN the crystal would distort, unless zero-point motion or heat holds it. The ions' response holds only at a minimum. Moving the atoms along the vibration at 40i cm⁻¹ would lower the space group to C2. From the electrons and the real vibrations alone, the static permittivity would be 16.5 along b, and from 34.8 to 63.4 in the plane of a and c, with a mean of 38.2. That leaves out a polar vibration that came out imaginary or at zero, so a real crystal's value may be far higher for a field along that vibration's dipole.", "The lowest optical vibration's kinetic energy is 41% O, 38% Pb and 16% Sb, and the highest one's 100% O.", "By site, the lowest vibration's kinetic energy is 38% Pb, 22% O1, 19% O2 and 16% Sb.", "The structure's symmetry forbids piezoelectricity.", "The remaining notes are on the crystal's structure and ground state.", "Another structure of this formula, a measured one (COD 4338415) in space group C2/c, lies 9 meV per atom below the crystal."]}, "run_times": {"this_property": ["r²SCAN DFPT Γ-point phonons, permittivity and Born charges with their ground state (10 atoms, 5×5×5 k-mesh, further k-points of its own for the field's response): 38 s on 16 vCPUs (Intel Xeon)."]}}